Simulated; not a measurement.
{"formula": "Ni0.75Co0.25Ta2O6", "space_group": "P4_2/mnm", "property": "random alloy", "of": {"alloy": "Ni1-xCoxTa2O6", "x": 0.25}, "method": {"name": "r²SCAN+U (U = 2.4 eV on Ni and 2.3 eV on Co) on a special quasirandom cell of 108 atoms, at 0 K and without the entropy of mixing; the gap is HSE06's without spin–orbit coupling, from that cell's highest filled level to its lowest empty one", "program": "The DFT code, and icet 4.0 for the arrangement", "known_error": "In our tests on 44 magnetic insulators of 3d metals, HSE06 missed the measured gap, mostly an edge of absorption, by 0.7 eV on average, and was usually too wide."}, "notes": ["The gap is that of one small arrangement, whose outermost levels may lie on a few atoms, so it can differ in a larger cell.", "In our tests two codes' mixing energies differed by up to 1.3 meV per atom, which here would be 0.06 eV in the interaction parameter.", "r²SCAN+U can choose the wrong magnetic order for an end member, or give one to a crystal that really has none.", "The cell holds only 3 Co atoms, so it is a rough stand-in for a random alloy.", "The distances are means over each shared site's 6 nearest atoms.", "The formation energy is relative to Ni's fitted energy, Co's fitted energy, bcc Ta and O₂'s fitted energy.", "Our list of phases has no other structure of this formula, so none was compared."], "structure": {"cell": {"a": 4.734, "c": 9.126}, "sites": [[{"Ni": 0.75, "Co": 0.25}, "2a", 0, 0, 0], ["Ta", "4e", 0, 0, 0.3313], ["O", "4f", 0.3103, 0.3103, 0], ["O", "8j", 0.2967, 0.2967, 0.3249]], "relaxed_in": "r²SCAN+U", "starting_structure": "one between the relaxed NiTa2O6 and CoTa2O6, both begun in the structure of NiTa2O6, which is a measured one from the Crystallography Open Database"}, "values": {"band_gap_eV": 3.96, "mixing_energy_meV_per_atom": 0.1, "interaction_parameter_eV_per_shared_site": 0.006, "formation_energy_eV_per_atom": -2.8, "net_spin_moment_μB_per_atom": null, "mean_sizes_of_spin_moments_in_atomic_spheres_μB": {"Ni": 1.71, "Co": 2.62}, "density_g_per_cm3": 8.39, "volume_Å3_per_atom": 11.36, "volume_above_vegards_law_percent": 0.0, "mean_nearest_neighbour_distances_Å": {"Ni–O": 2.09, "Co–O": 2.11}}, "ground_state": {"method": "r²SCAN+U", "program": "dft", "energy_above_hull_meV_per_atom": 0}, "notes_on_the_results": {"notes": ["The cell's spins were started in the antiferromagnetic order that was found for NiTa2O6, with its ions' orbitals filled as in the end members. No other start was tried, so a lower state may exist, and a real alloy's spins may be disordered. The mixing energy is taken from each end member's own lowest state, which for CoTa2O6 is antiferromagnetic.", "The cell's net moment of 0.01 μB per atom doesn't count as a value, since it depends on how this one arrangement shares the atoms between the two directions of spin.", "The structure is the supercell's average, in NiTa2O6's symmetry, and the atoms lie up to 0.02 Å from its sites. A learned potential took the relaxation's first steps, and DFT finished it."]}, "run_times": {"this_property": ["r²SCAN+U single point, 20 runs: from 7 s (18 atoms, 75 k-points, light settings) to 1.9 min (18 atoms, 192 k-points, spin-polarised) on 4 vCPUs, summing to 9.1 min.", "r²SCAN+U single point, 6 runs (spin-polarised): from 9 s (36 atoms, 32 k-points, light settings) to 10 min (108 atoms, 45 k-points) on 16 vCPUs (AMD EPYC), summing to 12 min.", "r²SCAN+U single point (36 atoms, 96 k-points, spin-polarised): 4 s on one H100 GPU.", "r²SCAN+U relaxation (18 atoms, 75 k-points, spin-polarised, 5 steps): 24 s on 4 vCPUs (Intel Xeon Platinum 8259CL).", "r²SCAN+U relaxation, 2 runs (spin-polarised, 5 steps): 11 s (18 atoms, 75 k-points) and 5.0 min (108 atoms, 12 k-points) on 16 vCPUs (AMD EPYC).", "r²SCAN+U single point with band energies, 2 runs (36 atoms, 96 k-points, spin-polarised): 5 s (bands at 15 k-points) and 6 s (bands at 54 k-points) on one H100 GPU.", "r²SCAN+U single point with band energies, 7 runs (spin-polarised): from 29 s (36 atoms, 24 k-points, bands at 13 k-points) to 20 min (108 atoms, 45 k-points, bands at 45 k-points) on 16 vCPUs (AMD EPYC), summing to 81 min.", "r²SCAN+U+SOC single point with band energies (36 atoms, 24 k-points, bands at 13 k-points): 19 s on one H100 GPU.", "The learned potential PET-OMat, first guess at the structure, which DFT may not use (18 atoms): 8 s on 4 vCPUs (AMD EPYC).", "r²SCAN+U search for the lowest filling of the orbitals, 2 runs (spin-polarised, light settings): 33 s (36 atoms, 12 k-points) and 87 s (18 atoms, 18 k-points) on 4 vCPUs (AMD EPYC).", "The learned potential PET-OMat, relaxations of the shaken end members, with the choice of their supercell (108 atoms): 40 s on 4 vCPUs (Intel Xeon).", "icet and the learned potential PET-OMat, search for a special quasirandom structure, and its relaxation to start DFT from (108 atoms): 24 s on 4 vCPUs (Intel Xeon).", "HSE06 single point with band energies (108 atoms, 8 k-points, bands at 3 k-points, spin-polarised): 19 min on 32 vCPUs (Intel Xeon).", "Together these used 37 vCPU-hours and 34 s of an H100.", "Of these, the runs added for a random alloy's supercell (methods run: r²SCAN+U, a learned potential, HSE06) used 37 vCPU-hours and 15 s of an H100.", "A calculation may also rest on runs that weren't added for it.", "Its runs, timed or not, include those on its pure end members."]}}